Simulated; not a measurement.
{"formula": "CsTh2(PO4)3", "space_group": "C2/c", "property": "surface energy and band edges", "of": {"face": "(2 0 -1)", "termination": "O, with O at 0.38 Å and O at 0.49 Å beneath it as cut"}, "method": {"name": "r²SCAN on a slab, with HSE06 for the band edges that are marked so", "program": "dft", "known_error": "In our tests on ten faces, ionisation energies were on average 0.4 eV off in HSE06 and 0.8 in r²SCAN, and up to 1.1 and 1.7 too low (MgO), and seven faces' affinities 0.3 and 0.4 eV off on average, and up to 0.9 and 1.2; the surface energy is untested."}, "notes": ["The band edges are the crystal's own, and leave out the face's states in the gap.", "The cut breaks 8.0 Th–O (2.49 to 2.57 Å) and 5.4 Cs–O (2.97 to 3.26 Å) bonds per nm², for the two new faces together.", "The slab is bare and stoichiometric. A learned potential (PET-OMat) chose its cut and starting positions, from which r²SCAN relaxed it, with its middle held. A reconstruction may have been missed.", "The values leave out spin–orbit coupling.", "The remaining notes are on the crystal's structure and ground state.", "The gap in r²SCAN is typically 20 to 30% too narrow, by our tests."], "values": {"surface_energy_J_per_m2": 0.44, "ionisation_energy_eV": 7.21, "electron_affinity_eV": 1.97, "ionisation_energy_hse06_eV": 8.03, "electron_affinity_hse06_eV": 1.13, "gap_at_face_eV": 4.95, "filled_surface_states_above_valence_top_eV": 0.29, "tensile_surface_stress_averaged_over_directions_N_per_m": 0.8, "outer_atoms_move_out_from_slab_middle_A": {"O": -0.08}}, "structure": {"cell": {"a": 17.996, "b": 6.992, "c": 8.189, "beta": 103.22}, "sites": [["Cs", "4e", 0, 0.0879, 0.25], ["Th", "8f", 0.155, 0.4065, 0.0318], ["P", "4e", 0, 0.5889, 0.25], ["P", "8f", 0.1929, 0.0918, 0.6791], ["O", "8f", 0.0275, 0.2937, 0.9108], ["O", "8f", 0.0718, 0.4694, 0.2428], ["O", "8f", 0.1473, 0.0931, 0.1445], ["O", "8f", 0.156, 0.2563, 0.5681], ["O", "8f", 0.2044, 0.1521, 0.8671], ["O", "8f", 0.2229, 0.4466, 0.3304]], "relaxed_in": "r²SCAN", "starting_structure": "a calculated one from the Materials Project", "slab": {"atoms": 108, "thickness_A": 20.1, "surface_cell": {"a": 6.99, "b": 11.25, "gamma": 71.9}}}, "ground_state": {"method": "r²SCAN", "program": "dft", "energy_above_hull_meV_per_atom": 0, "magnetic_order": "none"}, "run_times": {"this_property": ["The learned potential PET-OMat, first guess at the structure, which DFT may not use (36 atoms): 13 s on 4 vCPUs (AMD EPYC).", "The learned potential PET-OMat, screening and relaxations of candidate slabs, 4 runs: from 2.6 min (at most 128 atoms, 1 face) to 26 min (at most 128 atoms, 13 faces) on 16 vCPUs (AMD EPYC), summing to 51 min.", "r²SCAN relaxation in a fixed cell, 5 runs (cell with vacuum): from 24 s (72 atoms, 6 k-points, 8 steps) to 70 s (108 atoms, 4 k-points, 8 steps) on 16 vCPUs (AMD EPYC), summing to 3.6 min.", "r²SCAN single point, 9 runs: from 6 s (36 atoms, 36 k-points) to 40 s (108 atoms, 9 k-points, cell with vacuum) on 16 vCPUs, summing to 3.0 min.", "r²SCAN single point (36 atoms, 24 k-points): 17 s on 4 vCPUs (AMD EPYC).", "r²SCAN single point with band energies, 2 runs (108 atoms, bands at 17 k-points, cell with vacuum): 50 s (6 k-points) and 60 s (9 k-points) on 16 vCPUs (AMD EPYC).", "r²SCAN single point with band energies (36 atoms, 15 k-points, bands at 1 k-point): 16 s on 4 vCPUs (AMD EPYC).", "HSE06 single point with band energies (36 atoms, 15 k-points, bands at 5 k-points): 30 s on 16 vCPUs (AMD EPYC).", "HSE06 single point, 2 runs (72 atoms, 4 k-points, cell with vacuum): 63 to 71 s each on 16 vCPUs (AMD EPYC).", "Together these used 17 vCPU-hours.", "These runs were for 3 cuts of its faces together."]}}